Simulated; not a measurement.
{"formula": "ZrNi4Al3", "space_group": "R-3m", "property": "Bader charges", "method": {"name": "r²SCAN, with Bader's analysis of the density", "program": "our DFT code", "known_error": "In our tests on over 100 crystals, our DFT code's and VASP's mean charges of an element differed by 0.01 e in the median, and by about 0.3 e at most, in perchlorates, where our DFT code's match a calculation with all the electrons."}, "notes": ["Sites are numbered by element in the order of the structure's list, and are given only where an element's atoms differ by 0.05 e or more.", "A Bader charge is not an oxidation state: in a salt it's usually smaller, and in an alloy it also counts how the atoms share the space.", "Our own script averages the atoms' charges, and gives any maximum of the density on a bond between two like atoms of a non-metal or metalloid to those atoms.", "Electrons between the atoms, as in an electride, count as an atom's unless the density has a maximum there."], "structure": {"cell": {"a": 4.031, "c": 22.461}, "sites": [["Zr", "3a", 0, 0, 0], ["Ni", "6c", 0, 0, 0.1294], ["Ni", "6c", 0, 0, 0.3961], ["Al", "3b", 0, 0, 0.5], ["Al", "6c", 0, 0, 0.2444]], "relaxed_in": "r²SCAN", "starting_structure": "a calculated one from the Alexandria database"}, "values": {"mean_charges_e": {"Zr": 1.61, "Ni": -1.75, "Al": 1.8}, "charges_of_unlike_sites_e": {"Ni1": -1.49, "Ni2": -2.01, "Al1": 1.91, "Al2": 1.74}, "mean_basin_volumes_Å3": {"Zr": 13.8, "Ni": 18.1, "Al": 6.3}}, "ground_state": {"method": "r²SCAN", "program": "our DFT code", "energy_above_hull_meV_per_atom": 65, "magnetic_order": "none"}, "run_times": {"this_property": ["Our DFT code, r²SCAN single point with Bader charges (8 atoms, 864 k-points): 48 s on 4 vCPUs (Intel Xeon)."]}}